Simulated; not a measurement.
{"formula": "Pt8Zn2Sb", "space_group": "C2/m", "property": "Bader charges", "method": {"name": "r²SCAN, with Bader's analysis of the density", "program": "our DFT code", "known_error": "In our tests on over 100 crystals, our DFT code's and VASP's mean charges of an element differed by 0.01 e in the median, and by about 0.3 e at most, in perchlorates, where our DFT code's match a calculation with all the electrons."}, "notes": ["Sites are numbered by element in the order of the structure's list, and are given only where an element's atoms differ by 0.05 e or more.", "A Bader charge is not an oxidation state: in a salt it's usually smaller, and in an alloy it also counts how the atoms share the space.", "Our own script averages the atoms' charges, and gives any maximum of the density on a bond between two like atoms of a non-metal or metalloid to those atoms.", "Electrons between the atoms, as in an electride, count as an atom's unless the density has a maximum there.", "The values leave out spin–orbit coupling."], "values": {"mean_charges_e": {"Pt": -0.31, "Zn": 0.75, "Sb": 1.01}, "charges_of_unlike_sites_e": {"Pt1": -0.28, "Pt2": -0.32, "Pt3": -0.37, "Pt4": -0.29}, "mean_basin_volumes_Å3": {"Pt": 17.0, "Zn": 10.0, "Sb": 15.0}}, "structure": {"cell": {"a": 14.131, "b": 4.05, "c": 6.142, "beta": 103.64}, "sites": [["Pt", "4i", 0.0947, 0, 0.4624], ["Pt", "4i", 0.1781, 0, 0.9268], ["Pt", "4i", 0.3434, 0, 0.7737], ["Pt", "4i", 0.457, 0, 0.2679], ["Zn", "4i", 0.2791, 0, 0.3485], ["Sb", "2a", 0, 0, 0]], "relaxed_in": "r²SCAN", "starting_structure": "a calculated one from the Alexandria database"}, "ground_state": {"method": "r²SCAN", "program": "our DFT code", "energy_above_hull_meV_per_atom": 97, "magnetic_order": "none"}, "run_times": {"this_property": ["Our DFT code, r²SCAN single point with Bader charges (11 atoms, 576 k-points): 40 s on 16 vCPUs (Intel Xeon)."]}}